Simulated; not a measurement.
{"formula": "BaNbVO6", "space_group": "P3", "property": "lattice thermal conductivity", "of": {"temperature_K": 600}, "method": {"name": "the phonons' Boltzmann equation with three-phonon, four-phonon and isotope scattering, and wave-like tunnelling between branches, on forces from r²SCAN", "program": "The DFT code, phono3py 4.13 and FourPhonon 1.3, with our own scripts for the force constants", "known_error": "In our tests near 300 K, some in PBEsol, crystals that were too anharmonic for this method or had imaginary modes came out at 0.3 to 4 times the measured value."}, "notes": ["Nb and V are ordered here on sites with like surroundings, over which a real sample may mix them at random. The conductivity is the ordered model's. Scattering by disorder is left out, so the disordered alloy's may be several times lower, above all where it mixes unlike masses.", "An element's sites are numbered in the order in which the structure lists them.", "Wavevectors q are in the reciprocal axes of the conventional cell.", "The remaining notes are on the crystal's structure and ground state.", "In our tests on thirteen oxides of pentavalent V, the gap in r²SCAN was from 13% narrower than the measured one to 30% wider, and more often wider."], "caution": "Some of these results are doubtful; see the notes after them.", "values": {"conductivity_W_per_m_K": null}, "structure": {"cell": {"a": 5.203, "c": 5.691}, "sites": [["Ba", "1a", 0, 0, 0], ["Nb", "1b", "1/3", "2/3", 0.4543], ["V", "1c", "2/3", "1/3", 0.5493], ["O", "3d", 0.3961, 0.0156, 0.3083], ["O", "3d", 0.4084, 0.397, 0.6957]], "relaxed_in": "r²SCAN", "starting_structure": "a calculated one from the Alexandria database"}, "ground_state": {"method": "r²SCAN", "program": "dft", "energy_above_hull_meV_per_atom": 58, "magnetic_order": "none"}, "notes_on_the_results": {"notes": ["The conductivity isn't settled, since at 600 K the calculated widths of its phonons are on average 9.1% of their frequencies, and we trust this perturbation theory only up to 8%. The fitted force constants give no imaginary phonon.", "The solution itself came to 1.72 W/(m K), as a mean over directions. That and the figures below may be far off, and count as no values. In our tests, crystals that were too anharmonic mostly came out at 0.4 to 0.9 times their measured conductivities, but CuI at 4 times. The force constants were fitted to the forces in 158 randomly displaced supercells, with Born charges found by perturbation theory with r²SCAN.", "By direction, the solution came to 2.05 W/(m K) in the plane of a and b, and 1.06 along c.", "The heat capacity is 2.57 MJ/(m³ K). In displacements as large as classical thermal motion's, the cubic forces are 20% of the harmonic ones. The strongest bonds set that figure, which says little of a loosely held atom. Over all the modes, most of which carry little heat, the phonons' widths are on average 9.1% of their frequencies. Four-phonon collisions make 15% of the scattering of those that carry the heat.", "Half of the heat is carried by phonons below 50 cm⁻¹, and nine tenths below 258, in a spectrum that reaches 837. Half is carried by free paths of over 5.4 nm, in modes that hold 1.3% of the heat capacity. Half is carried by phonons that are faster than 2.7 km/s, and half by those that live longer than 2.3 ps. These medians follow whichever modes still carry the heat, so more scattering can raise them.", "By frequency, in steps of 100 cm⁻¹ from zero, the shares of the heat are 75, 13, 5, 2, 1 and 1%, with 4% above 600. By branch, counted from the lowest at each wavevector, the first 6 carry 25, 24, 21, 4, 4 and 7%, and the other 21 together 14%.", "These are the 8 modes with the largest shares of the heat on this mesh of 1,089 wavevectors, each with its number of equivalent wavevectors, its frequency, speed and lifetime, and their joint share: branch 3 at q = (1/11, 0, 0), ×6, 42 cm⁻¹, 5.7 km/s, 6.7 ps, 6.0%; branch 3 at q = (1/11, 0, 1/9), ×6, 48 cm⁻¹, 5.3 km/s, 3.8 ps, 2.6%; branch 1 at q = (0, 1/11, 1/9), ×6, 23 cm⁻¹, 3.6 km/s, 8.1 ps, 2.6%; branch 3 at q = (0, 1/11, 1/9), ×6, 50 cm⁻¹, 5.3 km/s, 3.5 ps, 2.4%; branch 3 at q = (0, 0, 1/9), ×2, 29 cm⁻¹, 4.3 km/s, 13 ps, 2.4%; branch 2 at q = (0, 1/11, 1/9), ×6, 27 cm⁻¹, 2.9 km/s, 11 ps, 2.2%; branch 2 at q = (1/11, 0, 1/9), ×6, 28 cm⁻¹, 2.9 km/s, 11 ps, 2.1%; branch 2 at q = (1/11, 0, 0), ×6, 24 cm⁻¹, 3.6 km/s, 5.8 ps, 2.1%. The modes nearest Γ also stand for the longer waves that the mesh misses, so their shares, and those of the lowest frequencies, depend on the mesh. The four-phonon rates are sampled at random, so the lifetime and share of a mode that is scattered mostly that way can be far off.", "It would be 12% higher without four-phonon scattering, the same with one isotope of each element, and the same by relaxation times. Tunnelling between modes gives 36% of it, or 0.62 W/(m K), which is left out of the shares of the heat above. Our own correction for the longest sound waves, which phono3py's mesh samples poorly, gives 7% of the conductivity. In grains of 100 nm, whose walls scatter every phonon, it is 1.60 W/(m K), or 93% as much. That includes 0.63 W/(m K) of tunnelling, which was calculated again with the walls' scattering added to the modes' widths. Of the heat in those grains, tunnelling aside, half is carried below 55 cm⁻¹ and nine tenths below 279, and the lowest three branches carry 67%. With tunnelling, the conductivity within such a grain is 1.93 W/(m K) along a, 1.93 along b and 0.95 along c. Tunnelling isn't calculated again for the mean values without four-phonon scattering and with one isotope of each element, but is held at 0.62 W/(m K).", "By the fitted force constants, the lowest optical mode at Γ is 88 cm⁻¹, moving the atoms mostly perpendicular to c, with 61% of its kinetic energy on Ba, 18% on O (11% on O1) and 13% on Nb; and the lowest mode of the waves that double the cell, at L, is 28 cm⁻¹, moving the atoms mostly perpendicular to c, with 49% of its kinetic energy on Ba, 27% on O (14% on O2 and 13% on O1) and 16% on Nb. Under 40 cm⁻¹ the fit can be off by tens of cm⁻¹, and can hide a weak instability. A mode can be low because its atoms are heavy, so these shares needn't show which atom is held most loosely.", "At 600 K its phonons are strongly damped. Heat then also shifts their frequencies, which is left out, and can change the value by a third or more.", "A separate calculation of its harmonic spectrum, by frozen waves, found no imaginary mode at its own wavevectors."]}, "run_times": {"this_property": ["Drawing of randomly displaced supercells: 2 s on 4 vCPUs (AMD EPYC).", "r²SCAN single point, 158 runs: from 7 s (27 atoms, 9 k-points) to 18 s (36 atoms, 12 k-points) on 4 vCPUs (AMD EPYC), summing to 32 min.", "r²SCAN single point, 4 runs (45 atoms, 12 k-points): 5 to 7 s each on 16 vCPUs (AMD EPYC), summing to 25 s.", "r²SCAN DFPT permittivity and Born charges with their ground state (9 atoms, 81 k-points, further k-points of its own for the field's response): 9 s on 16 vCPUs (AMD EPYC).", "phono3py and FourPhonon, phonon Boltzmann transport with three-phonon scattering and randomly sampled four-phonon processes, after a fit of force constants to given forces (9 atoms, 1,089 three-phonon q-points): 5.4 min on 16 vCPUs (AMD EPYC).", "Together these used 3.7 vCPU-hours."]}}